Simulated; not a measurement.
{"material": "amorphous SiO₂/largely crystalline HfO₂ with an oxide layer of 75% Al and 25% Y", "family": "dipole layers between amorphous silica and largely crystalline hafnia", "design": {"dopant": "Al", "codopant": "Y", "share": 25}, "added_cations_1e14_per_cm2": {"Al": 5.44, "Y": 1.81}, "method": "Learned potentials made this structure. NEP89 quenched the two films, and PET-MAD relaxed them, and then, with every mass set to 25 u, melted the middle of the stack at 5000 K, held it at 3200 K for 4.5 ps, cooled it to 1400 K in 9 ps and then to 100 K, and relaxed it. r²SCAN at 500 eV (PAW, Γ point, dipole correction) then relaxed it for up to 12 steps, towards 0.12 eV/Å. Atoms tagged 0 stayed where the potentials put them, and those tagged 2 moved as one body. The undoped stacks' and crystalline oxides' values were calculated beforehand in the DFT code, with the same PAW files. A threshold shift is the vacuum step of a blank, which is the same stack with a layer of HfO₂, less this stack's.", "check_against_measurements": "This method missed its check: for six elements, differences between mean shifts were 0.32 V off, where 0.25 was allowed and predicting no change gives 0.44. That supports a large change's direction, and not its size. The other quantities are unchecked. Measured with Al alone, in other stacks: +40 mV for each 10¹⁴/cm² (Suarez-Segovia et al., IEEE Electron Device Letters), and +0.12 V for 0.56 nm of its oxide (Zheng et al., IEEE Transactions on Electron Devices, 2022). Measured with Y alone, in other stacks: −0.14 V for 0.1 nm of its oxide, and −0.22 V for 0.7 nm (Zheng et al., IEEE Transactions on Electron Devices, 2022).", "limits": "There is no silicon channel, gate metal or fixed charge, and the layer was put at the interface by hand. The potentials have no explicit long-range electrostatics. PET-MAD's energies favour large dipoles more than r²SCAN's do, so it probably exaggerates differences between layers. The slab's free faces can set its gap. The melt's height is fixed by an assumed volume for each oxide, which the added thickness mostly repeats.", "note": "This is one small glass. Its step scatters from glass to glass by 0.6 to 1.2 V, depending on the layer, so only the mean of many is a prediction. A state's shares are as the DFT code divides it among the atoms, and another division would give other shares.", "zero_of_the_shifts": "The blank only adds HfO₂ to HfO₂, which should shift nothing, yet its vacuum step lies 0.26 ± 0.05 V from that of the stack with no layer, for an unknown cause. So the zero of these shifts is unsure by about that much, and those from the blank were mostly more negative than the measured ones. This layer's mean shift is negative from the blank and positive from the stack with no layer, so the calculation doesn't show which way it moves a threshold.", "threshold_shift_of_all_cells_V": {"mean": -0.074, "standard_error": 0.081, "cells": 128, "mean_from_the_stack_with_no_layer": 0.19}, "r2SCAN": {"vacuum_step_hafnia_less_silica_eV": -1.88, "slab_gap_eV": 4.002, "highest_filled_state_shares": {"O": 0.95, "Si": 0.02, "Hf": 0.01, "Al": 0.03, "Y": 0.0}, "lowest_empty_state_shares": {"O": 0.43, "Si": 0.0, "Hf": 0.55, "Al": 0.01, "Y": 0.01}, "threshold_shift_V": 0.59, "largest_force_left_eV_per_angstrom": 0.06, "dopants": {"Al": {"effective_coordination_number": 3.93, "oxygen_bond_angstrom": 1.767, "share_of_its_oxygens_on_Si": 0.47, "share_of_its_oxygens_on_Hf": 0.37}, "Y": {"effective_coordination_number": 5.1, "oxygen_bond_angstrom": 2.258, "share_of_its_oxygens_on_Si": 0.2, "share_of_its_oxygens_on_Hf": 0.7}}, "Si_O_Si_bridges": 42, "oxygens_on_one_Si": 12, "O_O_bonds": 0}, "structure_from_the_learned_potentials": {"cell_angstrom": [10.5, 10.5, 28.0], "elements": "O O O Si O Si Si Si Si O O O Si O O Si O O Si O Si O O Si O Si O Si O Si O O O O O Si O O Si O Si O O O O O O Si O O O O O O O Si O Si Si Si Si O Si O O O O O Si O O O O Hf O Hf Hf O O O O O O O O O Hf Hf O O O Hf O Hf O O O O Hf O Hf O O O Hf O Hf Hf O O O O Hf Hf Hf O Hf Hf O Hf O O O Hf Hf Hf O O O Hf O Hf O O O O O O O O Hf O O O Al Y O Y O O Al O O O O O O Al Al Al Al O O O", "tags": "10100111100101111100001100001000111111010101001000010001111010110101010022122122122221112121112222212211211121221221111211112212122111212111122211111111111111111111", "positions_angstrom": [[2.171, 5.2, 10.275], [8.64, 5.703, 7.291], [2.504, 9.857, 8.779], [5.654, 4.928, 6.481], [6.681, 10.021, 8.591], [5.949, 0.984, 8.974], [9.911, 5.467, 12.629], [1.705, 6.525, 11.127], [1.398, 4.695, 8.944], [6.353, 4.644, 7.928], [8.553, 8.902, 7.173], [2.961, 1.006, 12.334], [1.719, 0.686, 8.272], [9.285, 1.901, 10.573], [0.635, 9.697, 14.704], [10.196, 0.549, 10.396], [6.704, 2.083, 9.968], [5.181, 10.3, 12.714], [2.967, 1.622, 5.703], [2.766, 3.223, 5.392], [8.082, 9.222, 8.67], [2.188, 3.916, 7.761], [7.591, 7.826, 9.297], [4.414, 0.816, 11.655], [8.873, 7.211, 5.144], [7.969, 4.474, 8.138], [9.904, 9.843, 5.132], [2.728, 4.519, 6.346], [9.85, 4.038, 11.876], [0.227, 0.651, 5.673], [0.451, 7.987, 6.513], [4.494, 1.259, 5.209], [8.434, 5.768, 13.214], [9.242, 10.013, 9.53], [8.363, 4.34, 9.686], [3.008, 8.369, 9.076], [1.015, 1.166, 9.624], [9.8, 1.503, 13.691], [8.563, 2.838, 5.75], [4.734, 0.512, 10.044], [8.208, 5.837, 5.72], [6.425, 8.007, 11.746], [2.876, 1.287, 7.297], [6.773, 4.202, 11.903], [8.455, 3.114, 7.364], [5.592, 3.574, 5.616], [0.109, 6.49, 11.546], [9.53, 8.482, 5.959], [0.432, 0.506, 7.288], [6.58, 5.996, 5.673], [1.726, 0.815, 5.011], [2.073, 7.848, 10.316], [4.114, 5.325, 6.607], [0.811, 6.047, 8.3], [7.326, 1.817, 5.335], [8.291, 1.098, 13.762], [2.617, 3.825, 13.323], [6.535, 2.64, 11.542], [2.145, 5.281, 13.661], [1.43, 6.865, 7.048], [6.987, 4.964, 13.371], [1.761, 5.754, 5.896], [9.556, 3.472, 10.398], [0.274, 3.67, 9.384], [8.563, 4.352, 5.064], [6.988, 3.816, 14.515], [5.712, 1.647, 7.448], [4.538, 8.107, 9.462], [5.797, 2.002, 5.877], [0.219, 10.416, 11.766], [2.737, 7.598, 7.678], [9.898, 2.016, 5.369], [8.174, 3.044, 21.176], [9.648, 10.043, 22.56], [6.283, 6.747, 17.088], [9.649, 3.043, 22.561], [1.81, 8.293, 21.457], [6.852, 8.138, 19.292], [0.443, 4.791, 22.928], [2.923, 6.543, 21.173], [4.632, 4.641, 16.018], [5.644, 6.545, 20.979], [8.502, 1.294, 22.989], [3.251, 4.793, 22.987], [8.172, 6.546, 21.177], [9.266, 3.015, 18.443], [0.702, 2.875, 18.63], [2.948, 10.062, 18.562], [0.443, 8.294, 22.931], [9.591, 8.151, 19.003], [5.643, 10.043, 20.98], [6.037, 10.114, 18.812], [6.983, 1.477, 19.26], [0.529, 6.593, 18.88], [0.397, 3.042, 20.972], [5.691, 1.293, 22.936], [2.925, 3.043, 21.172], [8.503, 8.295, 22.989], [4.397, 3.042, 22.563], [4.446, 8.746, 18.856], [7.06, 1.294, 21.464], [3.25, 1.294, 22.986], [2.519, 6.404, 12.532], [3.785, 6.815, 17.318], [7.062, 4.794, 21.463], [1.031, 9.376, 17.259], [8.14, 7.091, 17.978], [10.347, 9.951, 18.723], [0.394, 10.042, 20.974], [9.374, 5.683, 18.329], [0.395, 6.544, 20.974], [8.504, 4.796, 22.988], [4.875, 6.757, 15.421], [7.058, 8.295, 21.466], [1.812, 4.792, 21.457], [6.136, 8.582, 14.716], [5.133, 6.662, 18.779], [5.577, 3.244, 18.892], [4.44, 0.931, 18.879], [4.394, 10.043, 22.564], [1.687, 8.44, 19.4], [1.796, 1.329, 14.542], [6.382, 2.761, 17.064], [7.657, 9.502, 15.744], [1.811, 1.294, 21.457], [9.648, 6.544, 22.56], [8.35, 10.263, 17.906], [5.692, 4.793, 22.933], [1.253, 6.306, 17.071], [4.395, 6.542, 22.563], [5.646, 3.042, 20.979], [8.216, 1.759, 17.436], [1.476, 4.766, 19.294], [6.004, 10.107, 16.784], [3.25, 8.293, 22.985], [4.155, 4.659, 18.709], [0.442, 1.294, 22.928], [10.43, 1.155, 17.171], [3.572, 8.325, 15.051], [1.49, 1.028, 19.29], [2.85, 4.953, 17.072], [2.922, 10.044, 21.173], [8.171, 10.044, 21.176], [5.69, 8.293, 22.938], [5.626, 3.291, 15.48], [4.437, 10.324, 15.147], [2.931, 0.209, 16.67], [1.514, 7.847, 15.538], [2.758, 5.883, 15.037], [6.652, 4.871, 19.297], [0.654, 0.433, 13.383], [5.824, 6.0, 13.826], [7.378, 1.747, 12.611], [7.935, 9.952, 13.647], [0.5, 5.443, 13.871], [4.981, 2.338, 11.861], [1.851, 3.248, 17.092], [6.093, 7.968, 10.111], [1.197, 0.411, 16.031], [6.451, 9.09, 13.007], [3.07, 2.226, 13.703], [4.54, 2.071, 14.736], [7.91, 1.127, 15.408], [8.725, 7.977, 16.312]]}, "structure_after_r2SCAN": {"cell_angstrom": [10.5, 10.5, 28.0], "elements": "O O O Si O Si Si Si Si O O O Si O O Si O O Si O Si O O Si O Si O Si O Si O O O O O Si O O Si O Si O O O O O O Si O O O O O O O Si O Si Si Si Si O Si O O O O O Si O O O O Hf O Hf Hf O O O O O O O O O Hf Hf O O O Hf O Hf O O O O Hf O Hf O O O Hf O Hf Hf O O O O Hf Hf Hf O Hf Hf O Hf O O O Hf Hf Hf O O O Hf O Hf O O O O O O O O Hf O O O Al Y O Y O O Al O O O O O O Al Al Al Al O O O", "tags": "10100111100101111100001100001000111111010101001000010001111010110101010022122122122221112121112222212211211121221221111211112212122111212111122211111111111111111111", "positions_angstrom": [[2.131, 5.196, 10.265], [8.64, 5.703, 7.291], [2.477, 9.858, 8.781], [5.654, 4.928, 6.481], [6.681, 10.021, 8.591], [5.921, 0.971, 8.933], [9.764, 5.501, 12.522], [1.597, 6.534, 11.048], [1.378, 4.681, 8.929], [6.353, 4.644, 7.928], [8.553, 8.902, 7.173], [2.848, 1.006, 12.191], [1.719, 0.686, 8.272], [9.257, 1.889, 10.533], [0.423, 9.683, 14.549], [10.179, 0.555, 10.329], [6.65, 2.097, 9.898], [5.056, 10.283, 12.549], [2.967, 1.622, 5.703], [2.766, 3.223, 5.392], [8.082, 9.222, 8.67], [2.188, 3.916, 7.761], [7.598, 7.816, 9.28], [4.304, 0.834, 11.524], [8.873, 7.211, 5.144], [7.969, 4.474, 8.138], [9.904, 9.843, 5.132], [2.728, 4.519, 6.346], [9.776, 4.03, 11.858], [0.227, 0.651, 5.673], [0.451, 7.987, 6.513], [4.494, 1.259, 5.209], [8.278, 5.797, 13.084], [9.241, 10.023, 9.474], [8.337, 4.341, 9.687], [2.984, 8.375, 9.064], [1.013, 1.199, 9.608], [9.644, 1.49, 13.506], [8.563, 2.838, 5.75], [4.661, 0.528, 9.933], [8.208, 5.837, 5.72], [6.338, 7.9, 11.676], [2.876, 1.287, 7.297], [6.627, 4.238, 11.769], [8.455, 3.114, 7.364], [5.592, 3.574, 5.616], [-0.016, 6.484, 11.411], [9.53, 8.482, 5.959], [0.432, 0.506, 7.288], [6.58, 5.996, 5.673], [1.726, 0.815, 5.011], [2.014, 7.858, 10.273], [4.114, 5.325, 6.607], [0.811, 6.047, 8.3], [7.326, 1.817, 5.335], [8.14, 1.078, 13.595], [2.37, 3.809, 13.158], [6.399, 2.675, 11.43], [1.964, 5.273, 13.537], [1.43, 6.865, 7.048], [6.83, 4.988, 13.233], [1.761, 5.754, 5.896], [9.527, 3.459, 10.374], [0.242, 3.671, 9.364], [8.563, 4.352, 5.064], [6.828, 3.834, 14.369], [5.712, 1.647, 7.448], [4.514, 8.125, 9.439], [5.797, 2.002, 5.877], [0.174, 10.346, 11.664], [2.737, 7.598, 7.678], [9.898, 2.016, 5.369], [7.937, 2.997, 20.926], [9.411, 9.996, 22.31], [6.049, 6.713, 16.869], [9.413, 2.996, 22.311], [1.574, 8.246, 21.207], [6.637, 8.09, 19.05], [0.207, 4.744, 22.678], [2.687, 6.496, 20.923], [4.436, 4.588, 15.871], [5.408, 6.498, 20.729], [8.266, 1.248, 22.739], [3.015, 4.746, 22.737], [7.935, 6.5, 20.927], [9.049, 2.989, 18.231], [0.48, 2.822, 18.381], [2.745, 10.019, 18.345], [0.206, 8.247, 22.681], [9.361, 8.093, 18.744], [5.407, 9.997, 20.73], [5.828, 10.071, 18.569], [6.779, 1.425, 19.03], [0.296, 6.543, 18.627], [0.16, 2.996, 20.723], [5.455, 1.246, 22.686], [2.689, 2.997, 20.922], [8.266, 8.249, 22.739], [4.161, 2.995, 22.313], [4.238, 8.709, 18.613], [6.824, 1.248, 21.214], [3.014, 1.247, 22.736], [2.364, 6.445, 12.478], [3.551, 6.764, 17.154], [6.826, 4.747, 21.213], [0.849, 9.345, 17.041], [7.917, 7.019, 17.736], [10.146, 9.885, 18.495], [0.158, 9.995, 20.724], [9.165, 5.621, 18.056], [0.158, 6.497, 20.724], [8.267, 4.749, 22.738], [4.655, 6.728, 15.25], [6.822, 8.248, 21.216], [1.576, 4.745, 21.207], [5.935, 8.569, 14.544], [4.916, 6.615, 18.567], [5.352, 3.201, 18.649], [4.237, 0.894, 18.661], [4.158, 9.996, 22.314], [1.447, 8.401, 19.162], [1.632, 1.302, 14.382], [6.198, 2.725, 16.851], [7.47, 9.481, 15.552], [1.575, 1.247, 21.207], [9.411, 6.497, 22.31], [8.152, 10.211, 17.664], [5.455, 4.746, 22.683], [1.037, 6.28, 16.837], [4.158, 6.495, 22.313], [5.41, 2.996, 20.729], [8.013, 1.727, 17.232], [1.262, 4.723, 19.038], [5.799, 10.107, 16.559], [3.013, 8.246, 22.735], [3.933, 4.6, 18.532], [0.206, 1.247, 22.678], [10.233, 1.117, 16.982], [3.344, 8.304, 14.898], [1.285, 0.991, 19.064], [2.629, 4.906, 16.906], [2.686, 9.997, 20.923], [7.935, 9.998, 20.926], [5.454, 8.246, 22.688], [5.445, 3.279, 15.289], [4.226, 10.292, 14.925], [2.749, 0.203, 16.477], [1.273, 7.789, 15.287], [2.606, 5.836, 14.903], [6.439, 4.832, 19.052], [0.491, 0.415, 13.26], [5.635, 5.988, 13.674], [7.221, 1.769, 12.492], [7.774, 9.934, 13.469], [0.333, 5.535, 13.783], [4.846, 2.365, 11.728], [1.619, 3.209, 16.846], [6.074, 7.917, 10.034], [1.022, 0.377, 15.86], [6.293, 9.058, 12.858], [2.885, 2.224, 13.543], [4.361, 2.062, 14.554], [7.752, 1.107, 15.222], [8.502, 7.923, 16.082]]}, "run_times": ["melt and quench of 2 cells with the learned potential PET-MAD, 64 runs (164 atoms): 2,008 to 5,995 s each on 4 vCPUs (AMD EPYC, Intel Xeon).", "r²SCAN relaxation, 128 runs (164 atoms): 88 to 833 s each on 16 vCPUs (AMD EPYC, Intel Xeon).", "HSE06 single point, 4 runs (164 atoms): 411 to 614 s each on 16 vCPUs (AMD EPYC)."]}